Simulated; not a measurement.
{"subject": "Diffusion of one Ru adatom on Ti(0001) under 1.5% of biaxial tension", "series": ["Adatoms on Ti(0001) under 1.5% of biaxial tension, in which the adatom changes", "Ru adatoms on Ti(0001), under strain, in which the biaxial strain changes"], "substrate": "The cell has Ti₆₄ and one adatom, in 11.78 × 11.78 Å at 60°, and is 22.2 Å high. It was cut from the hcp crystal (a = 2.901 Å in PBEsol, and r²SCAN+rVV10's c/a of 1.580), with close-packed rows along x, and its lowest 32 atoms are held. In PBEsol the slab's moments of over 0.3 μB are all parallel. The clean slab was relaxed in each semilocal method, also from one random shake, which found nothing lower by over 0.02 eV. No other reconstruction was tried, whatever the real face does.", "method": {"PBEsol": "Plane-wave PAW in the DFT code, with a cutoff of 420 eV (the middle of a smooth one), 3 × 3 k-points centred on Γ, Gaussian smearing of 0.15 eV extrapolated to zero, and a dipole correction. Spin is collinear, with a free moment. Each site and saddle is converged to 0.03 eV/Å on DFT's own forces, and each saddle's DFT curvature along its path is negative or nearly zero, unless a doubt says otherwise. Forces had an SCF tolerance of 1e-6 eV an atom, which is looser than the default. Each energy had the default, and the program's search for lower electronic states. In a magnetic slab that search keeps the order of the slab's moments.", "r²SCAN+rVV10": "Converged in the same way at its own lattice constant (+0.9%), with a cutoff of 450 eV. Its points began at PBEsol's, and it had no search of its own for other sites or paths.", "RPBE": "Converged in the same way at its own lattice constant (+2.3%), with a cutoff of 420 eV. Its points began at PBEsol's, and it had no search of its own for other sites or paths.", "search": "The learned potential PET-MAD-S v1.6.0 and then PET-OMAD-S v1.0.0, corrected to this case's 13 PBEsol points, proposed the structures. From 6 unlike places it found 1 site and traced 1 path between sites, and 1 exchange with one surface atom, of which DFT followed the lowest if it came within about 0.6 eV of the hops. Every energy here is DFT's, but which sites a saddle joins, and the stability of each point in other directions, rest on that corrected potential. An exchange that DFT didn't follow can still end far below the adatom's lowest site.", "left_out": "The energies have no zero-point or thermal part, and no spin–orbit coupling. The cell is neutral, and the surface has no defects but those named."}, "known_errors": ["No measurement on a strained, capped, alloyed or partly covered metal was compared. Against 87 measured barriers on flat faces, mostly of metals, r²SCAN+rVV10's median error is 26% (0.08 eV), more often too high than too low, which misses our mark of 20%. Between cases that share an adatom or a substrate and differ by over 0.1 eV, it has the right order in 169 of 186 pairs, with a mean error of 47% of the mean difference. The measurements have errors too, and those of different laboratories sometimes differ severalfold. On the 67 that all three have, the median errors are 25% in r²SCAN+rVV10, 26% in PBEsol and 19% in RPBE.", "Against 26 measured adsorption energies of metal atoms, nearly all on metals, r²SCAN+rVV10's median error is 26% (0.53 eV; always guessing the measured median gives 15%), and it binds too strongly in 21. That misses our mark of 10%.", "A harder search from other starts, begun on another potential, was made for 24 random cases of this sort. It changed none of 31 barriers by over 0.03 eV, and 2 more had a value in only one of the searches. Rearranged structures are only met by chance, and it met one over 0.1 eV below the usual search's lowest in 1 of those cases. In one its lowest site was 1.6 eV (20%) higher.", "In 15 random cases on flat metals, two more layers with a finer k-mesh and more vacuum changed barriers by a mean of 0.01 eV (2% of their mean size) and at most 0.03 eV, and adsorption energies by a mean of 0.04 eV (1% or less of their mean size) and at most 0.14 eV. In 1 case the larger cell gave no barrier. In one more the two cells' lowest sites were unlike structures, 2.8 eV apart.", "In 11 random cases on flat metals, a wider cell changed barriers by a mean of 0.01 eV (3% of their mean size) and at most 0.07 eV, and adsorption energies by a mean of 0.04 eV (1% of their mean size) and at most 0.11 eV. In one more the two cells' lowest sites were unlike structures, 1.1 eV apart."], "meanings": "An adsorption energy is from the clean slab and the free atom, and is negative where the atom binds. A barrier for hopping is the highest saddle on the lowest route that was found from the adatom's lowest site to a copy of it, less that site's energy. A structure counts as rearranged, and not as a site, if an atom of the slab has left its place, or if the adatom lies over 2 Å below where it would touch the slab from above (by covalent radii).", "energies_eV": {"barrier for hopping, in the easiest direction": {"PBEsol": 0.321, "r²SCAN+rVV10": 0.193, "RPBE": 0.252}, "adsorption energy": {"PBEsol": -7.955, "r²SCAN+rVV10": -6.401, "RPBE": -6.349}}, "agreement_between_methods": ["The barrier for hopping spans 0.128 eV among these 3 methods, or 50% of their mean size.", "The adsorption energy spans 1.606 eV among these 3 methods, or 23% of their mean size.", "They agree on the sign of each energy that more than one of them gives."], "rates_per_second": {"about": "At 25, 100, 250 and 400 °C, for crossing one copy of that saddle from the site that its barrier counts from, by transition-state theory with no tunnelling or recrossing. Every method takes PBEsol's prefactors, which treat the adatom alone, on a held slab, as a quantum harmonic oscillator. The prefactors haven't been checked against measurements, and an error of 0.1 eV in a barrier changes a rate 49-fold at 25 °C and 5.6-fold at 400 °C.", "hopping, in the easiest direction": {"prefactor": "2.4e12, 2.4e12, 2.4e12, 2.4e12 (from vibrations of 2.6, 2.6 and 6.6 THz at the site, and 2.8 and 6.4 THz across the saddle)", "PBEsol": "9.1e6, 1.1e8, 2.0e9, 9.6e9", "r²SCAN+rVV10": "1.3e9, 6.0e9, 3.3e10, 8.7e10", "RPBE": "1.3e8, 9.6e8, 9.0e9, 3.1e10", "fastest_over_slowest": "1.5e2, 54, 17, 9.1"}}, "routes_in_PBEsol": {"barrier for hopping, in the easiest direction": "Routes of this height span the whole plane. On the corrected potential one of them has 1 move, of 2.9 Å, and advances by (1.5, -2.5) Å."}, "sites_and_saddles_in_PBEsol": {"lowest site": {"place": "an fcc hollow (above no atom of the second layer)", "nearest_neighbours_A": "3 Ti at 2.32", "height_over_the_clean_slab's_outermost_atom_A": 1.54, "most_displaced_atom_of_the_slab": "Ti, by 0.16 Å", "adatom's_Hirshfeld_moment_muB_along_the_top_layer's": 0.0, "change_in_the_work_function_eV": -0.07, "atoms_around_the_adatom_A": "Ru 0.00 0.00 0.00; Ti 1.44 0.83 -1.62; Ti -1.44 0.83 -1.62; Ti 0.00 -1.67 -1.62; Ti 0.00 3.27 -1.44; Ti 2.83 -1.64 -1.44; Ti -2.84 -1.64 -1.44; Ti -0.01 1.73 -3.75; Ti 1.50 -0.88 -3.75; Ti -1.51 -0.87 -3.75"}, "saddle of the hop": {"energy_over_the_lowest_site_eV": 0.321, "place": "0.4 Å from an hcp hollow (above an atom of the second layer)", "nearest_neighbours_A": "1 Ti at 2.24, 2 Ti at 2.40", "height_over_the_clean_slab's_outermost_atom_A": 1.56, "most_displaced_atom_of_the_slab": "Ti, by 0.27 Å", "adatom's_Hirshfeld_moment_muB_along_the_top_layer's": 0.0, "change_in_the_work_function_eV": -0.05, "adatom's_rough_share_of_the_motion_along_the_path": 0.66, "atoms_around_the_adatom_A": "Ru 0.00 0.00 0.00; Ti -1.12 -0.64 -1.83; Ti 1.78 -0.58 -1.51; Ti 0.39 1.83 -1.51; Ti -2.54 1.84 -1.41; Ti 0.32 -3.12 -1.41; Ti 0.46 0.26 -3.82; Ti 3.36 1.94 -1.55"}}, "clean_surface": {"work_function_eV": {"PBEsol": 4.42, "r²SCAN+rVV10": 4.02, "RPBE": 3.94}, "top_layer's_d_band_centre_from_the_Fermi_level_eV": {"PBEsol": {"Ti": 1.02}}, "largest_Hirshfeld_moment_of_an_atom_muB": {"PBEsol": 0.86, "r²SCAN+rVV10": 1.74, "RPBE": 1.25}}, "free_atom": {"moment_muB": {"PBEsol": 4.0, "r²SCAN+rVV10": 4.0, "RPBE": 4.0}}, "run_times": ["r²SCAN+rVV10 relaxation of a bulk metal in the DFT code (2 atoms): 12 s on 8 vCPUs (AMD EPYC).", "r²SCAN+rVV10 relaxation of a clean slab (64 atoms): 1,852 s on 16 vCPUs (AMD EPYC).", "PBEsol relaxation of a bulk metal in the DFT code (2 atoms): 9 s on 8 vCPUs (AMD EPYC).", "PBEsol relaxation of a clean slab, 2 runs (64 atoms): 82 to 551 s each on 16 vCPUs (Intel Xeon).", "search for sites and paths on the learned potential PET-MAD-S v1.6.0 (65 atoms): 221 s on 8 vCPUs (AMD EPYC).", "PBEsol single points that steer the search in the DFT code, 3 runs (65 atoms): 778 to 2,239 s each on 16 vCPUs (AMD EPYC).", "search for sites and paths on the learned potential PET-OMAD-S v1.0.0, corrected to the DFT points so far, 3 runs (65 atoms): 92 to 281 s each on 8 vCPUs (AMD EPYC).", "PBEsol points that settle a minimum, and its search for lower states, in the DFT code (65 atoms): 1,030 s on 16 vCPUs (Intel Xeon).", "PBEsol points that settle a saddle, and its search for lower states, in the DFT code (65 atoms): 841 s on 16 vCPUs (AMD EPYC).", "PBEsol single point of a clean slab, with the search for lower states, in the DFT code (64 atoms): 774 s on 16 vCPUs (Intel Xeon).", "PBEsol states of a free atom in the DFT code (1 atoms): 14 s on 8 vCPUs (AMD EPYC).", "PBEsol single points for the adatom's vibrations in the DFT code, 2 runs (65 atoms): 743 to 1,140 s each on 16 vCPUs (AMD EPYC, Intel Xeon).", "r²SCAN+rVV10 single point of a clean slab, with the search for lower states, in the DFT code (64 atoms): 624 s on 16 vCPUs (Intel Xeon 6975P-C).", "r²SCAN+rVV10 states of a free atom in the DFT code (1 atoms): 40 s on 8 vCPUs (AMD EPYC).", "r²SCAN+rVV10 points that settle a minimum, and its search for lower states, in the DFT code (65 atoms): 1,061 s on 16 vCPUs (Intel Xeon).", "r²SCAN+rVV10 points that settle a saddle, and its search for lower states, in the DFT code (65 atoms): 1,478 s on 16 vCPUs (AMD EPYC).", "RPBE relaxation of a bulk metal in the DFT code (2 atoms): 9 s on 8 vCPUs (AMD EPYC).", "RPBE relaxation of a clean slab, 2 runs (64 atoms): 195 to 760 s each on 16 vCPUs (Intel Xeon, Intel Xeon Platinum 8488C).", "RPBE single point of a clean slab, with the search for lower states, in the DFT code (64 atoms): 773 s on 16 vCPUs (AMD EPYC).", "RPBE states of a free atom in the DFT code (1 atoms): 16 s on 8 vCPUs (AMD EPYC).", "RPBE points that settle a minimum, and its search for lower states, in the DFT code (65 atoms): 910 s on 16 vCPUs (AMD EPYC 9755).", "RPBE points that settle a saddle, and its search for lower states, in the DFT code (65 atoms): 896 s on 16 vCPUs (Intel Xeon 6975P-C)."]}